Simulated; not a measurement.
{"formula": "GdAu3Al7", "space_group": "R-3c", "property": "Mössbauer parameters", "of": {"nucleus": "197Au"}, "method": {"name": "r²SCAN", "program": "dft", "known_error": "Those of linear gold(I) were 11 to 38% too small, and those of square-planar gold(III) up to 1.9 mm/s off, most of all where the measured one is near zero. These runs use the DFT code's usual PAW data, as the ground state did."}, "notes": ["The hyperfine field rests on the calculated magnetic order, leaves out its orbital and dipolar parts, which can be as large, and isn't given as a value. It has hardly been tested at this nucleus, and may be several times off.", "Spin–orbit coupling is left out, which can move the gradients at and beside Gd and Au. In our tests it moved some heavy elements' by next to nothing, and Bi's in Bi₂Se₃ by over half.", "The gradients are those of the magnetic state, whose order, uneven filling of the orbitals or slight distortion can give a site a gradient or an asymmetry that the structure's symmetry forbids.", "Where the asymmetry is near 1, the signs and Vzz's axis say little.", "A range runs over a site's atoms, which the magnetic state makes differ.", "The line was fitted to shifts from −1.47 to +2.45 mm/s, so one outside that range may be further off.", "The remaining notes are on the crystal's structure and ground state.", "r²SCAN can choose the wrong magnetic order in a metal."], "caution": "The crystal's structure or ground state is in some doubt; see the notes after the results.", "structure": {"cell": {"a": 8.07, "c": 20.997}, "sites": [["Gd", "6b", 0, 0, 0], ["Au", "18e", 0.3238, 0, 0.25], ["Al", "6a", 0, 0, 0.25], ["Al", "36f", 0.0102, 0.2049, 0.137]], "relaxed_in": "r²SCAN", "starting_structure": "a measured one from the Crystallography Open Database"}, "values": {"sites": {"Au": {"isomer_shift_mm_per_s": null, "quadrupole_splitting_mm_per_s": -0.72, "Vzz_1e21_V_per_m2": -6.14, "asymmetry": {"from": 0.82, "to": 0.86}, "Vzz_axis": "along c", "contact_hyperfine_field_T": null}}}, "ground_state": {"method": "r²SCAN", "program": "dft", "energy_above_hull_meV_per_atom": 2, "magnetic_order": "antiferromagnetic", "kind_of_order_is_decided_in_this_method": false}, "notes_on_the_results": {"notes": ["The parameters are for atoms at rest. Velocities are for the γ ray of 77.3 keV. The splitting has the sign of eQVzz, for the ground level's tabulated quadrupole moment Q of +547 mb (Stone, IAEA, INDC(NDS)-0833, 2021).", "At Au the isomer shift comes out as +4.66 mm/s.", "At Au, a coarser mesh of k-points changes the quadrupole splitting by 0.04 mm/s.", "At Au the calculation gives a contact hyperfine field of size 0.0 to 14.2 T.", "By Löwdin's projections in the DFT code, Au's d orbitals hold 9.49 electrons, and dxy + dx²−y² − (dxz + dyz)/2 − dz² is 0.00, with z along the axis of Vzz. These counts move charge from anions to cations, so they compare only between sites with like neighbours, and to about 0.03 electron. A positive imbalance makes Vzz more positive, but uneven p orbitals, which aren't counted, often outweigh it.", "The isomer shift is against a source in Pt, from the density at the nucleus by a straight line that is fitted to the measured shifts of 12 sites. It misses those by nearly a fifth of their range, so the shift isn't given as a value.", "The remaining notes are on the crystal's structure and ground state.", "The magnetic order is undecided, since the lowest states are too close to rank with confidence."]}, "run_times": {"this_property": ["r²SCAN single point with electric field gradients, 3 runs (44 atoms, 144 k-points, spin-polarised): 2.1 to 6.6 min each on 16 vCPUs (Intel Xeon), summing to 14 min.", "r²SCAN search for the lowest filling of the orbitals with electric field gradients (44 atoms, 144 k-points, spin-polarised): 4.3 min on 16 vCPUs (Intel Xeon).", "r²SCAN single point with electric field gradients on a coarser k-mesh as a check, 3 runs (44 atoms, 72 k-points, spin-polarised): 2.4 to 3.8 min each on 16 vCPUs (Intel Xeon), summing to 9.8 min.", "r²SCAN search for the lowest filling of the orbitals with electric field gradients on a coarser k-mesh as a check (44 atoms, 72 k-points, spin-polarised): 3.9 min on 16 vCPUs (Intel Xeon).", "r²SCAN single point (44 atoms, 108 k-points, spin-polarised): 2.8 min on 16 vCPUs (AMD EPYC).", "Together these used 9.3 vCPU-hours."]}}